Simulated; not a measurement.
{"fragment": "CH3N(CH)CH", "formula": "C3H5N", "face": "Ir(111)", "about": "Part of a network of reactions for the thermal atomic layer deposition of Ir on itself. The slab was cut from the crystal at rev-vdW-DF2's lattice (a = 3.859 Å), and is 11.1 Å thick, with its lowest 67% of atoms held. In rev-vdW-DF2's tests of this slab with Cl, CO and an adatom, a finer k-mesh than the energies' moved an energy of adsorption by up to 0.02 eV (1.0%), a wider cell (where the site was the same) by 0.05 eV (2.3%), and more held layers by 0.06 eV (2.9%), where the percentages are of those energies' mean size.", "method": "Plane-wave PAW DFT. rev-vdW-DF2 made the structures and vibrations, from starts that learned potentials proposed, and r²SCAN+rVV10, optB88-vdW and RPBE are single points on those structures. optB88-vdW is close kin to rev-vdW-DF2, so their agreement shows little, and RPBE has no dispersion, so it binds large fragments too weakly. A star marks what is adsorbed. Each fragment is alone in its cell on a clean face, where a film that grows is crowded and rough. Energies are electronic, with no zero-point energy unless they say so. The slab is Ir96, with its lowest 64 atoms held, in a cell of 1.03 nm² by 30 Å, with a dipole correction. Its k-mesh is 2×2 shifted for structures and 3×3 shifted for energies, which are extrapolated from a Gaussian smearing of 0.2 eV. Each energy had a search for lower electronic states. rev-vdW-DF2's also tested for a magnet, and the other methods have spin only where it found one. Free molecules and solids were relaxed in rev-vdW-DF2 too, in cells and meshes of their own, and each method has one cutoff for them and the slab. Atoms count as bonded within 1.22 times the sum of their covalent radii plus 0.1 Å, and hollows of different stacking aren't told apart. Wavenumbers are with the slab held still, so by the reduced mass the stretch of a bond to one of its atoms is too low, by up to about half where that atom is much the lighter.", "search": "The learned potential PET-MAD relaxed 112 starts, which were made by docking it at random sites. It then tried 64 changes to the lowest. Another learned potential relaxed 144 more starts. DFT relaxed 4 of the proposed structures.", "known_errors": ["Against 9 binding energies of H, O and small molecules on Ru, Rh and Ir, derived from measurements, the mean absolute error was 0.33 eV (29% of the mean size) in rev-vdW-DF2, 0.49 (43%) in r²SCAN+rVV10, 0.33 (29%) in optB88-vdW and 0.29 (25%) in RPBE. In rev-vdW-DF2, all of them were too strong. RPBE's error is mostly that of NH₃ and two alkanes, which it binds too weakly or not at all. In rev-vdW-DF2, 7 differences between them of over 0.2 eV (0.61 on average) were 25% off, and 100% had the right sign. So rev-vdW-DF2 missed our pass mark (0.2 eV and 25%, with differences under 50% off and 85% right in sign). Trends between faces are barely tested. No measured case had a halogen, a precursor or a large ligand, or was on Mo or a compound.", "A random 75 early fragments were searched again, about three times as hard and from another seed. In rev-vdW-DF2 that found a state over 0.1 eV lower (3% of a mean formation energy) in 6 of them, by at most 0.8 eV. The larger ones among them had had about 50 to 65 starts on PET-MAD, where later ones have 112."], "first_starts_that_became_something_else_on_PET-MAD": {"CH3N(C)CH* + H*": 1}, "formation_energy_eV": {"reaction": "3 CH4(g) + NH3(g) → CH3N(CH)CH* + 5 H2(g)", "rev-vdW-DF2": 2.36, "r²SCAN+rVV10": 2.63, "optB88-vdW": 2.39, "RPBE": 3.78, "range": "1.42 eV, 51% of their mean size (0.27 eV without RPBE)", "signs": "agree"}, "in_rev-vdW-DF2": {"bonded": "C to 2 Ir; C to 1 Ir", "bonds_to_the_slab_Å": {"C1–Ir(s)": [2.09, 2.1], "C4–Ir(s)": [1.94]}, "own_bonds_Å": {"C1–H2": 1.1, "C1–N3": 1.44, "N3–C4": 1.32, "C4–H5": 1.1, "N3–C6": 1.46, "C6–H7": 1.1, "C6–H8": 1.1, "C6–H9": 1.1}, "bader_charge_e": -0.07, "bader_charges_e": {"C1": 0.09, "H2": 0.04, "N3": -1.13, "C4": 0.43, "H5": 0.06, "C6": 0.33, "H7": 0.04, "H8": 0.04, "H9": 0.04}, "work_function_eV": {"clean": 5.75, "with_it": 4.37}, "d_band_centre_of_the_bonded_atoms_when_clean_eV": -2.13, "largest_move_of_a_slab_atom_Å": 0.15, "wavenumbers_cm-1": "72 145 148 209 301 306 375 491 658 739 809 826 877 1026 1098 1113 1241 1297 1384 1428 1440 1488 2949 2975 3014 3031 3056", "poses_and_their_eV_above_it_on_the_structures_mesh": [["C to 2 Ir; C to 1 Ir", 0.0], ["C to 1 Ir; C to 2 Ir", 0.0], ["C to 2 Ir (×2); N to 1 Ir", 0.24], ["C to 1 Ir (×2)", 0.35]], "structure_Å": "C1 0.00 0.00 1.72; H2 0.00 -0.92 2.32; N3 0.00 1.13 2.60; C4 0.00 2.34 2.07; H5 0.00 3.17 2.78; C6 0.00 0.88 4.04; H7 0.00 1.84 4.58; H8 -0.89 0.30 4.32; H9 0.90 0.31 4.31; Ir(s) 1.35 0.06 0.12; Ir(s) -1.36 0.06 0.12; Ir(s) -0.01 2.52 0.13"}, "run_times": ["a search for a fragment's poses with the learned potential PET-MAD (105 atoms): 650 s on 16 vCPUs (AMD EPYC).", "relaxations with a learned potential, and not DFT (105 atoms): 17 s on one shared H100.", "rev-vdW-DF2 relaxation of a slab, 5 runs (96 to 105 atoms): 58 to 406 s each on 16 vCPUs (AMD EPYC, Intel Xeon).", "rev-vdW-DF2 single point on a slab, with a search for lower electronic states, 3 runs (96 to 105 atoms): 37 to 534 s each on 16 vCPUs (AMD EPYC).", "r²SCAN+rVV10 single point on a slab, with a search for lower electronic states, 2 runs (96 to 105 atoms): 276 to 831 s each on 16 vCPUs (AMD EPYC, Intel Xeon).", "optB88-vdW single point on a slab, with a search for lower electronic states, 2 runs (96 to 105 atoms): 70 to 96 s each on 16 vCPUs (AMD EPYC).", "RPBE single point on a slab, with a search for lower electronic states, 2 runs (96 to 105 atoms): 52 to 189 s each on 16 vCPUs (AMD EPYC, Intel Xeon).", "rev-vdW-DF2 force constants of an adsorbate by finite differences in the DFT code, 2 runs (105 atoms): 621 to 854 s each on 16 vCPUs (AMD EPYC)."]}